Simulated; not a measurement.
{"material": "amorphous Si₆₅Y₃₅ oxide", "family": "silicate glasses and oxynitrides", "design": {"base": "Si", "second": "Y", "second_percent": 35, "third": null, "third_percent": 0, "fourth": null, "fourth_percent": 0, "nitrogen": 0}, "nominal_atomic_percent": {"O": 64.6, "Si": 23.01, "Y": 12.39}, "method": "One cell of this glass, which learned potentials quenched from the melt and DFT then relaxed. One cell's values scatter about the glass's. Springs kept the hot anions from pairing. So fast a quench leaves more disorder than a real glass has, and the composition may really crystallise or unmix. VASP then calculated the cells in r²SCAN+rVV10 at one k-point, without spin. A cell counts as relaxed if no force is over 0.15 eV/Å. A learned potential proposes how the ions follow a strain or a field, and directions in which it slides are pinned. That can leave one cell's modulus a fifth too high. The moduli are Voigt's averages, an upper bound. Neighbours are counted within 1.32 times the cation's usual distance to its three nearest anions, and their means are over the cations. The mean bond length averages each kind of bond's median. The formation energy is from the elements' crystals and molecules, whose runs had their own cutoff and k-meshes, with no correction. The electrons' responses are plain r²SCAN's. The spectrum is of independent electrons on a finer mesh, with the empty bands raised by HSE06's shift. Tauc's line is fitted where α is 30,000 to 200,000 per cm, and no gap is given where it ends well below the cells' lowest transitions. The index is at 633 nm, from ε∞ in a finite field, with that spectrum's dispersion.", "check_against_measurements": {"summary": "Against measurements on dense films and bulk glasses of oxides and oxynitrides, this method's mean error, and its root-mean-square error in a change, were: density 1% low and 5% (45 cases); Young's modulus 18% low and 21% (29 cases); index 1% high and 3% (34 cases); dielectric constant κ 3% low and 37% (76 cases); Tauc gap 13% low and 23% (31 cases, and 1 with no value). Over amorphous materials of all sorts, they were 1% high and 2% for 50 bond lengths, and 1% high and 13% for 53 coordination numbers. No formation energy or thermal conductivity was compared.", "properties": {"density": {"bar": "met", "least_change_taken_as_resolved": "12%"}, "Young's modulus": {"bar": "missed, with an error in a change of 21% (23% among films), against a bar of 11% and 64% for predicting no change", "least_change_taken_as_resolved": "26%"}, "refractive index": {"bar": "missed, with an error in a change of 4.1% among films, against a bar of 3.5% and 19% for predicting no change", "least_change_taken_as_resolved": "7%"}, "dielectric constant κ": {"bar": "missed, with an error in a change of 37% (45% among films), against a bar of 15% and 90% for predicting no change", "least_change_taken_as_resolved": "57%"}, "Tauc gap": {"bar": "missed, with an error in a change of 23%, against a bar of 9% and 39% for predicting no change", "least_change_taken_as_resolved": "26%"}, "mean bond length": {"bar": "missed, with an error in a change of 2.7% among films, against a bar of 2% and 22% for predicting no change", "least_change_taken_as_resolved": "4%"}, "mean coordination number": {"bar": "missed, with an error in a change of 13% (15% among films), against a bar of 10% and 69% for predicting no change", "least_change_taken_as_resolved": "17%"}}}, "atoms_in_the_cell": {"O": 64, "Si": 23, "Y": 12}, "density_g_per_cm3": 3.472, "youngs_modulus_gpa": 85.44, "mean_coordination": 4.857, "mean_bond_length_angstrom": 1.956, "formation_energy_ev_per_atom": -3.271, "static_dielectric_constant": 8.762, "refractive_index": 1.683, "tauc_gap_ev": 6.816, "bulk_modulus_gpa": 63.347, "shear_modulus_gpa": 33.501, "electronic_dielectric_constant": 2.787, "hse06_gap_between_levels_at_gamma_ev": 6.285, "failures": [], "structure_from_the_learned_potential": {"cubic_cell_side_angstrom": 10.974, "positions_angstrom": {"O": [[1.58, 5.344, 6.51], [3.84, 9.028, 4.462], [10.304, 9.093, 9.195], [8.268, 0.488, 5.362], [4.94, 1.779, 9.537], [4.572, 6.494, 3.457], [10.209, 7.523, 4.886], [2.643, 2.125, 8.203], [3.31, 7.319, 6.46], [5.809, 5.621, 10.036], [9.611, 9.64, 6.651], [8.218, 3.223, 4.748], [3.288, 3.838, 10.619], [3.503, 0.98, 4.122], [2.085, 6.476, 8.892], [9.692, 7.281, 7.482], [0.197, 2.352, 10.425], [7.802, 5.836, 4.557], [7.523, 4.522, 2.337], [5.072, 7.724, 8.482], [0.727, 7.558, 10.91], [0.657, 3.792, 4.335], [3.146, 4.51, 4.53], [8.492, 0.941, 10.697], [5.627, 10.9, 0.617], [4.41, 4.445, 2.081], [6.482, 7.973, 10.721], [8.128, 9.301, 3.736], [1.049, 1.449, 3.221], [0.688, 10.516, 0.157], [9.357, 0.532, 2.929], [7.438, 6.71, 8.35], [6.934, 4.293, 6.715], [2.063, 3.5, 2.024], [2.643, 8.949, 10.028], [10.464, 3.157, 2.006], [0.776, 0.272, 7.989], [7.113, 9.702, 6.942], [0.534, 8.229, 2.799], [8.851, 3.472, 0.212], [2.684, 10.166, 1.577], [2.961, 0.477, 10.208], [7.478, 2.914, 8.972], [1.614, 1.626, 5.803], [5.409, 8.687, 2.491], [4.172, 1.958, 1.262], [5.689, 4.199, 4.403], [3.753, 4.885, 7.789], [9.444, 4.829, 8.308], [6.823, 0.585, 3.09], [4.11, 10.893, 7.74], [6.017, 7.916, 5.172], [8.806, 0.87, 7.848], [0.21, 2.855, 7.636], [9.767, 6.028, 2.723], [9.328, 6.862, 10.106], [1.04, 8.559, 7.094], [9.51, 8.996, 0.759], [3.299, 6.777, 0.347], [7.362, 7.08, 2.159], [1.256, 6.241, 4.036], [1.293, 10.331, 4.409], [0.306, 4.812, 10.902], [6.549, 2.464, 0.446]], "Si": [[5.3, 1.416, 0.166], [8.363, 10.717, 6.808], [5.01, 8.03, 3.939], [1.245, 1.638, 7.359], [3.64, 0.949, 8.826], [2.279, 10.212, 0.014], [8.136, 5.881, 2.866], [7.143, 4.379, 5.113], [0.83, 3.01, 2.919], [10.231, 8.119, 10.587], [2.238, 7.395, 10.313], [1.975, 0.812, 4.476], [2.815, 6.132, 7.41], [9.007, 6.307, 8.619], [1.64, 4.94, 4.937], [10.549, 8.686, 7.603], [10.487, 3.516, 0.344], [8.132, 10.905, 3.837], [6.21, 7.093, 9.378], [10.803, 6.989, 3.506], [4.444, 4.875, 3.68], [3.429, 3.439, 1.168], [7.884, 2.388, 10.423]], "Y": [[5.533, 4.022, 8.595], [8.19, 7.949, 5.603], [1.73, 8.349, 5.109], [1.499, 4.049, 9.272], [8.134, 2.508, 2.508], [7.365, 9.2, 1.347], [8.911, 3.064, 7.199], [5.269, 6.522, 1.087], [4.477, 10.788, 2.654], [10.353, 0.435, 9.618], [0.225, 10.272, 2.313], [4.888, 9.057, 6.886]]}}, "structure_relaxed_by_dft": {"cubic_cell_side_angstrom": 10.938, "positions_angstrom": {"O": [[1.556, 5.322, 6.502], [3.845, 9.017, 4.454], [10.285, 9.065, 9.169], [8.211, 0.503, 5.388], [4.931, 1.77, 9.491], [4.56, 6.465, 3.453], [10.18, 7.477, 4.862], [2.63, 2.12, 8.168], [3.315, 7.268, 6.397], [5.82, 5.598, 9.994], [9.589, 9.605, 6.628], [8.2, 3.205, 4.706], [3.278, 3.82, 10.567], [3.491, 0.992, 4.121], [2.084, 6.47, 8.861], [9.703, 7.246, 7.466], [0.19, 2.361, 10.398], [7.777, 5.809, 4.522], [7.46, 4.516, 2.297], [5.019, 7.674, 8.452], [0.733, 7.538, 10.882], [0.623, 3.771, 4.328], [3.127, 4.47, 4.53], [8.478, 0.98, 10.747], [5.631, 10.869, 0.61], [4.385, 4.427, 2.072], [6.467, 7.964, 10.667], [8.106, 9.28, 3.754], [1.035, 1.44, 3.197], [0.698, 10.489, 0.176], [9.322, 0.552, 2.954], [7.421, 6.72, 8.291], [6.915, 4.278, 6.685], [2.036, 3.495, 2.01], [2.652, 8.922, 10.005], [10.402, 3.16, 1.989], [0.778, 0.259, 7.989], [7.087, 9.647, 6.959], [0.541, 8.193, 2.775], [8.812, 3.526, 0.175], [2.701, 10.124, 1.59], [2.971, 0.48, 10.183], [7.451, 2.881, 8.927], [1.577, 1.617, 5.781], [5.398, 8.659, 2.481], [4.146, 1.948, 1.258], [5.667, 4.164, 4.382], [3.73, 4.858, 7.766], [9.398, 4.795, 8.281], [6.787, 0.591, 3.101], [4.088, 10.856, 7.693], [6.011, 7.88, 5.16], [8.782, 0.842, 7.872], [0.198, 2.842, 7.618], [9.742, 5.984, 2.694], [9.288, 6.839, 10.08], [1.071, 8.537, 7.064], [9.478, 8.989, 0.754], [3.304, 6.736, 0.359], [7.357, 7.079, 2.136], [1.263, 6.203, 4.01], [1.28, 10.291, 4.395], [0.323, 4.827, 10.85], [6.507, 2.489, 0.44]], "Si": [[5.276, 1.417, 0.16], [8.331, 10.668, 6.819], [5.002, 7.999, 3.927], [1.232, 1.625, 7.34], [3.628, 0.947, 8.789], [2.289, 10.181, 0.03], [8.107, 5.861, 2.832], [7.122, 4.356, 5.083], [0.801, 3.002, 2.902], [10.201, 8.093, 10.557], [2.248, 7.367, 10.29], [1.958, 0.811, 4.455], [2.806, 6.113, 7.38], [8.98, 6.282, 8.587], [1.621, 4.906, 4.931], [10.543, 8.662, 7.579], [10.445, 3.544, 0.332], [8.097, 10.884, 3.858], [6.191, 7.077, 9.33], [10.777, 6.949, 3.477], [4.419, 4.847, 3.672], [3.404, 3.431, 1.158], [7.851, 2.412, 10.396]], "Y": [[5.518, 4.004, 8.552], [8.171, 7.899, 5.601], [1.739, 8.313, 5.069], [1.504, 4.045, 9.22], [8.094, 2.496, 2.48], [7.335, 9.202, 1.336], [8.885, 3.029, 7.161], [5.286, 6.486, 1.087], [4.48, 10.766, 2.667], [10.312, 0.438, 9.622], [0.196, 10.238, 2.317], [4.866, 9.019, 6.859]]}}, "run_times": ["melt and quench on the learned potential PET-MAD-S 1.6 (with VASP's single points, to correct its pressure), 6 runs (96 to 99 atoms): 3,608 to 5,957 s each on 4 vCPUs (AMD EPYC, Intel Xeon).", "r²SCAN+rVV10 relaxation in VASP, 6 runs (96 to 99 atoms): 372 to 734 s each on 16 vCPUs (AMD EPYC, Intel Xeon).", "r²SCAN response to a field in VASP, 4 runs (96 to 99 atoms): 1,043 to 3,424 s each on 16 vCPUs (AMD EPYC).", "r²SCAN+rVV10 force constants in VASP, 4 runs (96 to 99 atoms): 418 to 922 s each on 16 vCPUs (AMD EPYC, Intel Xeon).", "r²SCAN+rVV10 elastic constants in VASP, 4 runs (96 to 99 atoms): 927 to 1,111 s each on 16 vCPUs (AMD EPYC).", "HSE06 levels in VASP, 4 runs (96 to 99 atoms): 208 to 269 s each on 16 vCPUs (AMD EPYC).", "r²SCAN optical spectrum in VASP, 4 runs (96 to 99 atoms): 512 to 789 s each on 16 vCPUs (AMD EPYC, Intel Xeon).", "r²SCAN+rVV10 elastic constants in VASP, with no result, 2 runs: 712 to 899 s each on 16 vCPUs (AMD EPYC, Intel Xeon)."]}